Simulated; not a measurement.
{"formula": "Mo2P4O15", "space_group": "P2_1", "property": "spontaneous polarisation and its reversal", "method": {"name": "r²SCAN+U (U = 2.7 eV on Mo), by the Berry phase along a path from a relaxed non-polar structure, at 0 K", "program": "The DFT code, with our own scripts for that structure, the path, the branch and the barrier", "known_error": "In our tests on 22 ferroelectric phases, the polarisation at 0 K was typically 28% from the one measured at finite temperature and usually too high, by half or more in all five with barriers under 5 meV per atom. At worst it was 6.6 times the measured one in SrBi₂Ta₂O₉ and 3.5 times in Sn₂P₂S₆, or 1.9 and 2.3 times other published values, which we took up only after seeing those misses. No measurement tests the barrier or the field."}, "notes": ["The reference is the top of the path. Another route could be easier.", "References were sought only in the crystal's primitive cell. An antipolar order that needs a larger cell wasn't tried, and could lie far lower, even below the crystal.", "The remaining notes are on the crystal's structure and ground state.", "The gap in r²SCAN+U may be too narrow, but a U on Mo or W can also open a gap in a crystal that is really a metal.", "r²SCAN+U can choose the wrong magnetic order, or give one to a crystal that really has none.", "A U can give moments to a compound with one d electron that really has none, as it does the metal SrVO₃, and VO₂, whose ions really pair."], "caution": "Some of these results are doubtful; see the notes after them.", "structure": {"cell": {"a": 8.351, "b": 6.64, "c": 10.843, "beta": 105.84}, "sites": [["Mo", "2a", 0.1912, 0, 0.4075], ["Mo", "2a", 0.2109, 0.9945, 0.9042], ["P", "2a", 0.1742, 0.3087, 0.142], ["P", "2a", 0.1898, 0.6976, 0.6574], ["P", "2a", 0.4152, 0.3752, 0.6109], ["P", "2a", 0.4178, 0.6298, 0.1442], ["O", "2a", 0.016, 0.4222, 0.0753], ["O", "2a", 0.0371, 0.5816, 0.5834], ["O", "2a", 0.1541, 0.7851, 0.3274], ["O", "2a", 0.1608, 0.1625, 0.7872], ["O", "2a", 0.1612, 0.1867, 0.2555], ["O", "2a", 0.1897, 0.748, 0.793], ["O", "2a", 0.2272, 0.8785, 0.5854], ["O", "2a", 0.2445, 0.1915, 0.0496], ["O", "2a", 0.2801, 0.2749, 0.5118], ["O", "2a", 0.3085, 0.7811, 0.0612], ["O", "2a", 0.3125, 0.4746, 0.2003], ["O", "2a", 0.3446, 0.5486, 0.6797], ["O", "2a", 0.4454, 0.9632, 0.4337], ["O", "2a", 0.4632, 0.0181, 0.9126], ["O", "2a", 0.4805, 0.2234, 0.7242]], "relaxed_in": "r²SCAN+U (U = 2.7 eV on Mo)", "starting_structure": "a calculated one from the Materials Project"}, "values": {"spontaneous_polarisation_μC_per_cm2": 0, "switching_barrier_upper_bound_meV_per_atom": 1.2, "polar_well_depth_upper_bound_meV_per_atom": null, "ideal_switching_field_upper_bound_MV_per_cm": null, "reference_band_gap_eV": 2.96, "reference_energy_above_the_crystal_meV_per_atom": null, "reference_structure": {"space_group": "P2_1/c", "cell": {"a": 8.351, "b": 6.697, "c": 10.944, "beta": 105.67}, "sites": [["Mo", "4e", 0.2996, 0.2433, 0.3432], ["P", "4e", 0.083, 0.6258, 0.6213], ["P", "4e", 0.3186, 0.5531, 0.1002], ["O", "2a", 0, 0, 0], ["O", "4e", 0.0473, 0.2295, 0.8311], ["O", "4e", 0.1736, 0.714, 0.0585], ["O", "4e", 0.2052, 0.5028, 0.7147], ["O", "4e", 0.2595, 0.1005, 0.6791], ["O", "4e", 0.3302, 0.0278, 0.4747], ["O", "4e", 0.343, 0.0625, 0.9402], ["O", "4e", 0.4734, 0.6647, 0.1737]]}}, "ground_state": {"method": "r²SCAN+U", "program": "dft", "energy_above_hull_meV_per_atom": 0, "magnetic_order": "antiferromagnetic"}, "notes_on_the_results": {"notes": ["The polarisation is under 0.3 μC/cm², which the calculation doesn't resolve, and is given as 0. The polarisation is the change from the reference, a non-polar structure halfway to the reversed crystal, on the one branch that the Berry phase follows over 7 points of a path from there to the crystal, which are interpolated and not relaxed. It is the charge that this route carries, and one that moves other atoms, or turns whole molecules, can give another size or the opposite sign.", "Relaxed with its symmetry held, the reference came out 1.2 meV per atom above the crystal. It is given with its own axes, origin and order of sites.", "No switching field is given, since the polarisation is under 1 μC/cm².", "The path has a gap at every point that was calculated.", "With a U this crystal's electrons have several states, which weren't searched again in the reference. That could therefore lie lower, so its energy, the well's depth and the field aren't given as values. Where a reference slides back into the crystal, it is relaxed again from a symmetric filling of the orbitals, which can leave it tens of meV per atom too high.", "The remaining notes are on the crystal's structure and ground state.", "The crystal's relaxation began in space group Pc with 42 atoms in the primitive cell, and didn't keep that symmetry.", "The pattern of the opposed spins is in doubt, since the order that was lowest in rougher runs seems to lack a change of structure by which the ground state gained."]}, "run_times": {"this_property": ["r²SCAN+U relaxation (42 atoms, 18 k-points, spin-polarised, 10 steps): 2.7 min on 16 vCPUs (Intel Xeon).", "r²SCAN+U single point (42 atoms, 72 k-points, spin-polarised): 50 s on 16 vCPUs (AMD EPYC).", "r²SCAN+U single point with band energies, 2 runs (42 atoms, 72 k-points, spin-polarised): 95 s (bands at 52 k-points) and 7.5 min (bands at 95 k-points) on 16 vCPUs.", "r²SCAN+U single point with Berry-phase polarisation, 7 runs (42 atoms, 36 k-points, spin-polarised): 28 to 92 s each on 16 vCPUs, summing to 8.1 min.", "Together these used 5.6 vCPU-hours."]}}